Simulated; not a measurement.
{"formula": "Nb3Ni2Si", "space_group": "Fd-3m", "property": "plasma frequency and Fermi velocity", "method": {"name": "r²SCAN", "program": "The DFT code and BoltzTraP2 26.3.1", "known_error": "In our tests on 28 metals, its plasma frequencies missed the measured ones by 13% in the median and were mostly too high, most of all in the magnets Fe and FeSn, at 1.7 and 2.6 times the measured."}, "notes": ["BoltzTraP2 interpolated the bands from 364 irreducible k-points. The sums over the Fermi surface are at 300 K, without spin–orbit coupling. The plasma frequency is Drude's, unscreened. All electrons are taken to have one mean free path λ, which isn't calculated. Correlations that make electrons heavier are left out."], "values": {"plasma_frequency_eV": 1.64, "rms_fermi_velocity_1e5_m_per_s": 1.44, "resistivity_times_mean_free_path_1e-16_ohm_m2": 27.7}, "structure": {"origin_choice": 2, "cell": {"a": 11.153}, "sites": [["Nb", "48f", 0.4212, 0.125, 0.125], ["Ni", "32e", 0.2071, 0.2071, 0.2071], ["Si", "16c", 0, 0, 0]], "relaxed_in": "r²SCAN", "starting_structure": "a calculated one from the Materials Project"}, "ground_state": {"method": "r²SCAN", "program": "dft", "energy_above_hull_meV_per_atom": 56, "magnetic_order": "none"}, "notes_on_the_results": {"notes": ["On their own k-mesh, these sums have 0.72 states per eV and atom at the Fermi level."]}, "run_times": {"this_property": ["r²SCAN single point with band energies, 9 runs (24 atoms, 5×5×5 k-mesh): from 12 s (bands at 16 k-points) to 46 s (bands at 320 k-points) on 16 vCPUs (AMD EPYC), summing to 4.7 min.", "BoltzTraP2, band interpolation and Boltzmann transport, 5 runs (24 atoms, 13 bands): from 5 s (16 irreducible k-points) to 9 s (364 irreducible k-points) on 4 vCPUs (AMD EPYC), summing to 29 s.", "Together these used 77 vCPU-minutes."]}}